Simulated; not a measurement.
{"formula": "K2Si4O9", "space_group": "P6_3/m", "property": "orbital make-up of the electronic states", "method": {"name": "r²SCAN, with Löwdin's projections of the states", "program": "our DFT code", "known_error": "In our tests on 61 crystals, our DFT code and VASP agreed within 0.05 eV on a centre and 1 point on a share nine times in ten, but another choice of orbitals often changes a share by 10 to 60% of itself, and typically moves a centre by 0.1 eV, or by 0.3 for an early metal's d and 0.7 for a metal's p."}, "notes": ["Our DFT code projects the states on free atoms' orbitals, made orthogonal by Löwdin's method, and our own script averages over energy, so counts and shares are approximate.", "A shell's centre is the mean energy of the middle 80% of its filled states, over all its element's atoms, and its marks are the means around their 10% and 90% points. Its count includes its share of the bonds, so a formally empty shell has one too.", "What a shell has below the lowest energy that is counted, as in the 2s bands of N, O and F, is left out, so its count can be short.", "Energies are from the valence-band top, and states are counted down to −12 eV, or −17 for K 3p. A shell may have gaps between its marks, so its centre is a mean and needn't be a level. Weight in a distant band can pull a mark far out, and the centre too.", "The shares of the highest filled and the lowest empty state are means over any states that are degenerate with them. Those within 0.3 eV can differ, since a flatter band nearby can outweigh that state.", "The remaining notes are on the crystal's structure and ground state.", "The measured crystal that matches it was made under high pressure, and may be only metastable at normal pressure.", "The gap in r²SCAN is typically 20 to 30% too narrow, by our tests."], "caution": "Some of these results are doubtful; see the notes after them.", "values": {"filled_shells": {"K 3p": {"electrons_per_atom": 6.0, "centre_eV": -11.66, "lower_mark_eV": -11.9, "upper_mark_eV": -11.6}, "Si 3p": {"electrons_per_atom": 0.9, "centre_eV": -5.14, "lower_mark_eV": -7.5, "upper_mark_eV": -2.2}, "O 2p": {"electrons_per_atom": 5.2, "centre_eV": -3.05, "lower_mark_eV": -6.9, "upper_mark_eV": -0.7}}, "shares_within_0.3_eV_of_the_valence_band_top_percent": {"O 2p": 98, "the rest": 2}, "shares_within_0.3_eV_of_the_conduction_band_bottom_percent": {"O 2p": 3, "Si 3p": 1, "the rest": 96}, "shares_of_the_highest_filled_state_percent": {"O 2p": 99, "the rest": 1}, "shares_of_the_lowest_empty_state_percent": {"O 2p": 1, "the rest": 99}}, "structure": {"cell": {"a": 6.615, "c": 9.533}, "sites": [["K", "4f", "1/3", "2/3", 0.0569], ["Si", "2b", 0, 0, 0], ["Si", "6h", 0.3652, 0.1308, 0.25], ["O", "6h", 0.4907, 0.4174, 0.25], ["O", "12i", 0.0214, 0.7898, 0.6061]], "relaxed_in": "r²SCAN", "starting_structure": "a measured one from the Crystallography Open Database"}, "ground_state": {"method": "r²SCAN", "program": "our DFT code", "energy_above_hull_meV_per_atom": 0, "magnetic_order": "none"}, "notes_on_the_results": {"notes": ["The highest energy at which K 3p holds most of the states is −11.49 eV, and the next band begins 1.75 eV above that.", "The rest of the states lies in shells that aren't named, such as most elements' outer s, or in no orbital, as between the atoms. At the conduction-band bottom it is so large that the named shells are a poor description. Most metals' empty p shells aren't projected on, so their neighbours' counts and shares take in part of that weight."]}, "run_times": {"this_property": ["Our DFT code, r²SCAN single point with density of states (30 atoms, 75 k-points, 600-point k-mesh for the density of states): 51 s on 16 vCPUs (Intel Xeon)."]}}